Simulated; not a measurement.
{"formula": "SrNi2P2", "space_group": "I4/mmm", "property": "phonon-limited electrical resistivity", "method": {"name": "Harmonic phonons and their coupling to the electrons by linear response in r²SCAN, without spin–orbit coupling, and then the Boltzmann equation, whose result our own script scales to the converged plasma energy", "program": "dft", "known_error": "In our tests it gave 0.35 to 1.6 times the measured resistivities of 37 compounds, and typically 0.85 times."}, "notes": ["The mesh of phonons stands for a supercell 12 Å wide. The electrons' smearing of 0.4 eV, with which the phonons were calculated, can hide a weak charge-density wave. For the sums over the Fermi surface, the phonons and their coupling were interpolated onto a much denser mesh.", "The resistivity that is given without an axis is the inverse of the conductivity's mean over directions, the mean free path is a mean too, and the plasma energy a root mean square.", "Spin fluctuations are left out, and if they are strong here they would add to the resistivity.", "In our tests on 20 superconductors, λ in r²SCAN was typically 1.5 times the value inferred from experiment."], "caution": "Some of these results are doubtful; see the notes after them.", "structure": {"cell": {"a": 3.887, "c": 11.105}, "sites": [["Sr", "2a", 0, 0, 0], ["Ni", "4d", 0, 0.5, 0.25], ["P", "4e", 0, 0, 0.3485]], "relaxed_in": "r²SCAN", "starting_structure": "a calculated one from the Materials Project"}, "values": {"resistivity_300K_microohm_cm": 30, "resistivity_by_axis_300K_microohm_cm": {"a": 24, "c": 63}, "resistivity_rise_300K_percent_per_K": 0.37, "resistivity_77K_microohm_cm": 4.8, "resistivity_of_8nm_wire_along_best_of_three_axes_300K_microohm_cm": 32, "current_weighted_mean_free_path_300K_nm": 3.9, "drude_lifetime_300K_fs": 6.7, "electronic_thermal_conductivity_by_wiedemann_franz_300K_W_per_m_K": 24, "plasma_energy_eV": 4.9, "plasma_energy_by_axis_eV": {"a": 5.6, "c": 3.2}, "root_mean_square_fermi_speed_1e6_m_per_s": 0.52, "states_of_both_spins_at_fermi_level_per_eV_per_atom": 0.58, "electron_phonon_coupling_lambda": 0.6, "transport_electron_phonon_coupling": 0.67, "phonon_energy_below_which_half_of_the_transport_coupling_lies_meV": 14, "phonon_energy_below_which_half_of_the_resistivity_at_77K_lies_meV": 13}, "ground_state": {"method": "r²SCAN", "program": "dft", "energy_above_hull_meV_per_atom": 0, "magnetic_order": "none"}, "notes_on_the_results": {"notes": ["In μΩ cm, the resistivity is 1207 times the transport coupling, λ_tr, over the square of the plasma energy in eV, times 0.95 for how fully 300 K excites the phonons, and times 0.96 for the rest: the current favours the states that scatter least, and the bands change within kT of the Fermi level. The rise with temperature and the value at 77 K are by Ziman's formula, which at 77 K lay 10 to 80% above the full Boltzmann equation in our tests.", "The wire is a square one along a, the best of three directions at right angles, whose walls scatter every electron diffusely. Wires in other directions may differ: in our two tests on cubic metals, they gave up to 7% more in NiAl, and about twice as much in ReO₃.", "The mean free path isn't scaled to the converged plasma energy, and its convergence with the mesh for the Fermi surface wasn't checked. With an eighth of the points on the mesh for the Fermi surface, the resistivity comes out within 1%, and the wire's differs by under 1%. The full mesh's density of states is within 3% of the converged one. The phonons' own mesh wasn't refined. The phonons were calculated directly at none of the wavevectors that would double the primitive cell, so an instability there could be missed.", "The remaining notes are on the crystal's structure and ground state.", "The crystal's relaxation began in space group Immm with 15 atoms in the primitive cell, and ended within 0.03 Å of the higher symmetry of space group I4/mmm."]}, "run_times": {"this_property": ["r²SCAN single point, 2 runs (5 atoms): 4 s (100 k-points) and 14 s (972 k-points) on 4 vCPUs.", "r²SCAN relaxation (5 atoms, 512 k-points, 2 steps): 5 s on 4 vCPUs (AMD EPYC 9R45).", "r²SCAN DFPT electron–phonon coupling with its ground state, Boltzmann resistivity and Eliashberg equations (5 atoms, 9×9×9 k-mesh, 3×3×3 q-mesh, 22×22×22 fine k- and q-mesh): 12 min on 60 vCPUs (Intel Xeon).", "Together these used 12 vCPU-hours."]}}